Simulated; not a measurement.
{"formula": "KPaUO6", "space_group": "Imma", "property": "electric field gradients and quadrupole couplings", "method": {"name": "r²SCAN", "program": "dft", "known_error": "In our tests on 74 crystals, 83 quadrupole couplings of various elements lay typically 10% from the measured ones, and within 25% four times in five, though small ones can be far off."}, "notes": ["The gradients are for atoms at rest. Vzz is the tensor's principal value of largest size. A coupling is the size of eQVzz/h, for the isotope's tabulated quadrupole moment Q (Stone, IAEA, INDC(NDS)-0833, 2021). A site's number counts its element's sites in the structure's order. The gradients are calculated with harder PAW data than usual, which can change the gradients at elements other than Pa by about a tenth.", "Spin–orbit coupling is left out, which can move the gradients at and beside Pa and U. In our tests it moved some heavy elements' by next to nothing, and Bi's in Bi₂Se₃ by over half.", "The remaining notes are on the crystal's structure and ground state.", "Few compounds of Pa have been made, so a missing competing phase is likelier than usual.", "Where empty 5f levels set the gap, that in r²SCAN can be far narrower than a hybrid functional's, and we haven't tested it against measurement.", "With spin–orbit coupling a gap in r²SCAN is usually too narrow, so it needn't be nearer the real one than the gap without."], "caution": "Some of these results are doubtful; see the notes after them.", "values": {"sites": {"K": {"Vzz_1e21_V_per_m2": -1.24, "asymmetry": 0.7, "isotope": "39K", "quadrupole_coupling_size_MHz": 1.81, "highest_NQR_line_MHz": 0.977}, "Pa": {"Vzz_1e21_V_per_m2": -18.1, "asymmetry": 0.4, "Vzz_axis": "at 34° to its shortest bond (to O)"}, "U": {"Vzz_1e21_V_per_m2": 7.36, "asymmetry": 0.83}, "O1": {"Vzz_1e21_V_per_m2": 0.48, "asymmetry": 0.69, "isotope": "17O", "quadrupole_coupling_size_MHz": 0.298, "highest_NQR_line_MHz": 0.083}, "O2": {"Vzz_1e21_V_per_m2": 2.39, "asymmetry": 0.46, "isotope": "17O", "quadrupole_coupling_size_MHz": 1.48, "highest_NQR_line_MHz": 0.427}, "O3": {"Vzz_1e21_V_per_m2": 1.59, "asymmetry": 0.59, "isotope": "17O", "quadrupole_coupling_size_MHz": 0.982, "highest_NQR_line_MHz": 0.278}}}, "structure": {"cell": {"a": 7.905, "b": 7.996, "c": 11.337}, "sites": [["K", "4e", 0, 0.25, 0.5702], ["Pa", "4c", 0.25, 0.25, 0.25], ["U", "4a", 0, 0, 0], ["O", "4e", 0, 0.25, 0.323], ["O", "4e", 0, 0.25, 0.9423], ["O", "16j", 0.1872, 0.0572, 0.1205]], "relaxed_in": "r²SCAN", "starting_structure": "a calculated one from the Alexandria database"}, "ground_state": {"method": "r²SCAN", "program": "dft", "energy_above_hull_meV_per_atom": 99, "magnetic_order": "none"}, "notes_on_the_results": {"notes": ["Where the asymmetry is near 1, Vzz's sign and axis say little."]}, "run_times": {"this_property": ["r²SCAN single point with electric field gradients (18 atoms, 5×5×5 k-mesh, 800 eV cutoff): 47 s on 16 vCPUs (Intel Xeon)."]}}